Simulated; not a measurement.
{"formula": "NpSbSe4", "space_group": "C2/m", "property": "magnetic ground state among collinear orders", "method": {"name": "r²SCAN+rVV10", "program": "dft", "known_error": "On compounds of Ce, Yb and the actinides in our tests, it told rightly whether a magnet has a net moment or is an antiferromagnet in 29 of 41, and gave moments to 30 of 43 that have no magnetic order."}, "notes": ["The moments are spins alone, and a site's is that within a sphere whose radius is about 0.4 of its atom's shortest bond.", "A label such as Se1 counts that element's sites, in the structure's order.", "The values with spin–orbit coupling rest on a further run, with no atom moved and the spins started along c. All the others leave it out. A small change in an actinide's spin doesn't show that the coupling matters little.", "A partly filled 5f shell has several states in r²SCAN, and a calculation can end in one that is up to 0.1 eV per atom above the lowest, with another gap and another ranking of the magnetic orders.", "The moments on neptunium are the spins alone, without the orbital moment, which opposes the spin and is usually as large or larger. The real moments on neptunium, and their order, may be quite different, or they may vanish.", "r²SCAN puts the filled 5f levels of neptunium too high and the empty ones too low, which can close a gap.", "r²SCAN+rVV10 can give a metal moments that are too large, or that the real one lacks, and can choose the wrong order."], "caution": "Some of these results are doubtful; see the notes after them.", "structure": {"cell": {"a": 14.269, "b": 4.013, "c": 6.987, "beta": 120.11}, "sites": [["Np", "2a", 0, 0, 0], ["Sb", "2d", 0, 0.5, 0.5], ["Se", "4i", 0.129, 0, 0.7977], ["Se", "4i", 0.3738, 0, 0.6988]], "relaxed_in": "r²SCAN+rVV10", "starting_structure": "a guess, made by putting other elements into a known structure and scaling its cell"}, "values": {"magnetic_order": "antiferromagnetic", "kind_of_order_is_decided_in_this_method": true, "net_moment_μB_per_formula_unit": 0.0, "site_moments_μB": {"Np": [3.01, -3.01], "Se1": [0.05, -0.05], "Se2": [0.08, -0.08]}, "with_spin_orbit": {"sizes_of_spin_moments_μB": {"Np": 2.83}}, "without_it_on_the_same_k_points": {"sizes_of_spin_moments_μB": {"Np": 3.01}}, "list_of_orders": [{"order": "spins opposed in none of the Np–Np pairs at 4.00 Å, all at 6.99 Å and half at 7.33 Å", "energy_meV_per_magnetic_atom": -8.1}, {"order": "spins opposed in none of the Np–Np pairs at 4.00 Å, half at 6.99 Å and half at 7.33 Å", "energy_meV_per_magnetic_atom": -6.6}, {"order": "spins opposed in none of the Np–Np pairs at 4.00 Å, half at 6.99 Å and all at 7.33 Å", "energy_meV_per_magnetic_atom": -6.5}, {"order": "the ground state's order (spins opposed in none of the Np–Np pairs at 4.00 Å, all at 6.99 Å and all at 7.33 Å)", "energy_meV_per_magnetic_atom": -4.1}, {"order": "spins opposed in all of the Np–Np pairs at 4.00 Å, all at 6.99 Å and half at 7.33 Å", "energy_meV_per_magnetic_atom": -0.8}, {"order": "parallel spins", "energy_meV_per_magnetic_atom": 0}]}, "ground_state": {"method": "r²SCAN+rVV10", "program": "dft", "energy_above_hull_meV_per_atom": 135}, "notes_on_the_results": {"notes": ["By their coarse meshes of k-points, the list's energies can be several meV off.", "Spins are parallel out to 4.01 Å, and opposed in all of the Np–Np pairs at 6.99 Å and in all at 7.33 Å. The spins form alternating (001) layers, 6.0 Å apart.", "This is the lowest state found from 13 collinear starts. The list's distances and energies, per Np, are from rougher runs with fewer k-points, on the structure relaxed from parallel spins. With the two compared states relaxed and with the full k-points, this state lies 6.1 meV per Np below parallel spins. The order that is lowest in the list ends 0.6 meV per Np above this one. The list leaves out further states, from −3.6 up."]}}